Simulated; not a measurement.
{"formula": "MgTi4N5", "space_group": "Immm", "property": "relaxed structure and formation energy", "method": {"name": "r²SCAN", "program": "dft", "known_error": "On compounds other than oxides and halides in our tests, it missed measured formation enthalpies by 0.06 eV per atom and volumes by 1.6% on average. Its competing phases and elements may have used any of our builds. Put on one zero, their energies agreed within 0.13 meV per atom in nine of ten, but about one magnetic run in fifty ended in another state."}, "notes": ["A learned potential took the relaxation's first steps, and DFT finished it. No distortion of lower symmetry was looked for, except any that an order of spins or orbitals brings, so the crystal may be unstable against one.", "The hull is built from a list of measured and predicted phases of these elements, in the same method. Most of those were relaxed by a learned potential and then loosely by DFT, which in a few left the potential's cell as it was.", "In our tests the cohesive energies of 22 transition metals missed by 0.4 eV per atom on average, and a compound carries its elements' errors in proportion.", "The states at the Fermi level are averaged over about 0.1 eV.", "A label such as Ti1 counts that element's sites, in the structure's order.", "The formation energy is relative to hcp Mg, ω-Ti (lower in r²SCAN than its usual form) and N₂ molecules.", "Our list of phases has no other structure of this formula, so none was compared."], "structure": {"cell": {"a": 3.002, "b": 4.221, "c": 15.025}, "sites": [["Mg", "2a", 0, 0, 0], ["Ti", "4i", 0, 0, 0.2014], ["Ti", "4i", 0, 0, 0.4006], ["N", "2d", 0.5, 0, 0.5], ["N", "4j", 0.5, 0, 0.1036], ["N", "4j", 0.5, 0, 0.3006]], "relaxed_in": "r²SCAN", "before_relaxation": {"source": "a calculated one from the Alexandria database", "space_group": "Immm", "cell": {"a": 3.015, "b": 4.245, "c": 15.102}, "sites": [["Mg", "2a", 0, 0, 0], ["Ti", "4i", 0, 0, 0.2017], ["Ti", "4i", 0, 0, 0.4004], ["N", "2d", 0.5, 0, 0.5], ["N", "4j", 0.5, 0, 0.1036], ["N", "4j", 0.5, 0, 0.3006]]}}, "values": {"formation_energy_eV_per_atom": -1.802, "energy_above_hull_meV_per_atom": 7, "cohesive_energy_eV_per_atom": 6.24, "band_gap_eV": 0.0, "states_at_fermi_level_per_eV_per_atom": 0.3, "unenhanced_sommerfeld_coefficient_mJ_per_K2_per_mol_of_atoms": 0.7, "density_g_per_cm3": 4.99, "volume_Å3_per_atom": 9.52, "magnetic_order": "none", "dimensions_of_bonding": 3, "is_polar": false, "nearest_neighbours_Å": {"Ti–N": 2.1, "Mg–N": 2.11}, "neighbours": {"Mg": "6 N (2 at 2.11 and 4 at 2.16 Å) [MgN₆ octahedron]", "Ti1": "6 N (2 at 2.10, 2 at 2.11 and 2 at 2.12 Å) and 11 Ti at 2.97 to 3.01 Å [TiN₆ octahedron]", "Ti2": "6 N (2 at 2.11 and 4 at 2.12 Å), 8 Ti (2 at 2.99, 2 at 3.00 and 4 at 3.01 Å) and 4 Mg at 2.99 Å [TiN₆ octahedron]", "N1": "2 Mg at 2.11 Å and 4 Ti at 2.12 Å", "N2": "4 Ti (2 at 2.10 and 2 at 2.11 Å) and 2 Mg at 2.16 Å", "N3": "6 Ti (2 at 2.11 and 4 at 2.12 Å)"}, "shortest_distances_of_other_pairs_Å": {"Mg–Mg": 3.0}, "lowest_mixture_of_other_formulas": [{"formula": "MgTi5N6", "space_group": "C2/m", "share_of_atoms": 0.6, "formation_energy_eV_per_atom": -1.835, "structure_is_from": "Alexandria"}, {"formula": "MgTi3N4", "space_group": "Cmmm", "share_of_atoms": 0.4, "formation_energy_eV_per_atom": -1.769, "structure_is_from": "Alexandria"}], "energy_above_that_mixture_meV_per_atom": 7}, "notes_on_the_results": {"notes": ["Through its 6 N, Mg shares edges with 2 Mg and 10 Ti, and corners with 2 Mg (Mg–N–Mg 180°) and 4 Ti. Through its 6 N, Ti1 shares edges with 1 Mg and 11 Ti, and corners with 2 Mg and 4 Ti (Ti–N–Ti 178 to 180°). Through its 6 N, Ti2 shares edges with 4 Mg and 8 Ti, and corners with 6 Ti (Ti–N–Ti 177 to 180°).", "The relaxed crystal is itself among the listed phases, one from Alexandria.", "No lower state came from starting with parallel spins."]}, "run_times": {"relaxation_and_ground_state": ["The learned potential PET-MAD, first guess at the structure, which DFT may not use (10 atoms): 16 s on 4 vCPUs (AMD EPYC).", "r²SCAN single point, 5 runs (10 atoms): from 8 s (336 k-points, light settings) to 18 s (960 k-points) on 4 vCPUs (AMD EPYC), summing to 58 s.", "r²SCAN relaxation, 2 runs (10 atoms, 5 steps): 8 s (400 k-points) and 12 s (960 k-points) on 16 vCPUs.", "r²SCAN single point with band energies (10 atoms, 480 k-points, bands at 428 k-points): 6 s on 16 vCPUs (AMD EPYC).", "Together these used 12 vCPU-minutes."]}}